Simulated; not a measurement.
{"formula": "Cu2FeIrO4", "space_group": "P-3m1", "property": "magnetic ordering temperature, exchange couplings and magnons", "method": {"name": "r²SCAN+U (U = 2.5 eV on Fe) fit to collinear orders' energies, with a classical Monte Carlo", "program": "The DFT code and UppASD 6.0.2", "known_error": "On oxides and fluorides with a U it was mostly too low, and came within a quarter of the measured ordering temperature for 7 of 9 in our first test but only 1 of 11 in a second, where it gave 0.1 to 2 times the measured one, and it was far too high for a ferromagnetic iodide."}, "notes": ["These values belong to the calculated collinear order, which may well not be the real one, and another order would have others.", "The couplings are from the energies of collinear orders, with the relaxed crystal held. 14 runs were made, in cells of up to 32 atoms. The k-meshes have 48 to 144 points. The order's distortion, which is averaged out of the structure, is left out of these runs too. It lowers the calculated order, so the model can understate that order's stability and its ordering temperature.", "The model leaves out anisotropy, which can hold a collinear order against a small gain.", "The Curie–Weiss temperature is much rougher than an ordering temperature, and can have the wrong sign where couplings compete.", "A coupling's neighbours are the number of such pairs that an atom of its first site has, on average.", "With the same couplings, quantum spins S would have mean-field and Curie–Weiss temperatures (S + 1)/S times as large as these classical ones.", "With a U the couplings and magnons may still be too strong. Classical spins order too low, which can hide that in the temperature.", "The values leave out spin–orbit coupling.", "The remaining notes are on the crystal's structure and ground state.", "r²SCAN binds monovalent Cu in oxides too weakly against divalent Cu and the metal, by about 0.1 eV for each Cu atom in our test against measurement. So it makes Cu₂O unstable against CuO and Cu, though the real one is stable.", "In our tests on oxides, the gap in r²SCAN with a U missed measured ones by 0.5 eV on average, and was about as often too wide as too narrow.", "With spin–orbit coupling a gap in r²SCAN+U is usually too narrow, so it needn't be nearer the real one than the gap without.", "r²SCAN+U can choose the wrong magnetic order, or give one to a crystal that really has none."], "caution": "Some of these results are doubtful; see the notes after them.", "structure": {"cell": {"a": 3.12, "c": 11.278}, "sites": [["Cu", "2d", "1/3", "2/3", 0.2493], ["Fe", "1a", 0, 0, 0], ["Ir", "1b", 0, 0, 0.5], ["O", "2d", "1/3", "2/3", 0.0878], ["O", "2d", "1/3", "2/3", 0.4124]], "relaxed_in": "r²SCAN+U (U = 2.5 eV on Fe)", "starting_structure": "a calculated one from the Open Quantum Materials Database"}, "values": {"neel_temperature_K": null, "mean_field_temperature_K": null, "curie_weiss_temperature_K": -76, "model_keeps_the_order": false, "magnon_bandwidth_meV": null, "mean_spins_with_what_they_induce_μB": {"Fe": 5.0}, "chief_couplings": [{"pair": "Fe–Fe", "distance_Å": 3.12, "neighbours": 6, "spins": "67% opposed", "J_meV": -1.89}, {"pair": "Fe–Fe", "distance_Å": 5.4, "neighbours": 6, "spins": "33% opposed", "J_meV": -0.38}, {"pair": "Fe–Fe", "distance_Å": 6.24, "neighbours": 6, "spins": "67% opposed", "J_meV": -1.01}, {"pair": "Fe–Fe", "distance_Å": 11.28, "neighbours": 2, "spins": "opposed", "J_meV": -0.03}]}, "ground_state": {"method": "r²SCAN+U", "program": "dft", "energy_above_hull_meV_per_atom": 114, "magnetic_order": "antiferromagnetic"}, "notes_on_the_results": {"notes": ["They are fitted to E = −Σ J e·e over pairs of unit vectors, so a positive J favours parallel spins. There are 4 couplings, out to 11.3 Å, which take in those of longer bonds. The fit misses the energies by 0.02 meV per spin, where those energies span 12 meV per spin.", "All of one atom's couplings add up to: Fe +5.10 meV. In such a sum each counts as positive where it favours this order. In the model, parallel spins lie 12 meV per spin above this order, with the structure held.", "Cooled in UppASD, the model ends in a spiral or canted state, 0.69 meV per spin below this order. That gain is 21.2% of the cooled state's energy. In that state the Fe–Fe pairs at 3.12 Å that are parallel in this order have a mean cosine of −0.50, and the Fe–Fe pairs at 3.12 Å that are opposed in this order have a mean cosine of −0.50.", "In a classical Monte Carlo (UppASD) the cooled state orders at 11 K, against 25 K in mean field. Since that state isn't the collinear order that was calculated, neither of its temperatures is given as a value. In one direction its order has next to no stiffness, since its layers or chains are hardly coupled or since couplings cancel, and a lone layer or chain of such spins never quite orders. So the Monte Carlo's figure is only an estimate: the temperature at which the order spreads across the finite sample that was simulated, or across one of its layers. Whether and where the real crystal orders would depend on its anisotropy and on quantum fluctuations, which are left out.", "The remaining notes are on the crystal's structure and ground state.", "In its magnetic order, a distortion shifts atoms by up to 0.01 Å, which is averaged out in the structure that is given.", "The ground state's band edges weren't searched for again with spin–orbit coupling, so its gap with that may be too wide."]}, "run_times": {"this_property": ["r²SCAN+U single point, 12 runs (spin-polarised): from 9 s (16 atoms, 96 k-points) to 35 s (32 atoms, 60 k-points) on 16 vCPUs (AMD EPYC), summing to 3.8 min.", "r²SCAN+U single point, 2 runs (16 atoms, 144 k-points, spin-polarised): 15 to 23 s each on 4 vCPUs (AMD EPYC).", "UppASD, classical Heisenberg Monte Carlo temperature scan with the model's ground state (4 spins and 40 couplings per cell, supercells of some thousands of spins): 47 s on 16 vCPUs (Intel Xeon).", "Together these used 76 vCPU-minutes."]}}